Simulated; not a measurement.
{"series": "Ions by the loss of NO from Mo(CO)(NO)X, in the gas", "what_changes": "the ligand X", "about": "These values are gathered from the members' own records, and the series may have further members that aren't given here. A pair of members is compared in the methods that have both. The methods disagree on it if two put it in opposite orders, each by more than any stated margin, and it's otherwise too close to tell if one is within that margin. Signs are counted likewise. A percentage is null where the mean size is within the margin. Agreement between methods doesn't show that they're right.", "quantities": [{"quantity": "the threshold at 0 K of dissociative attachment, with the electron on what is lost, in eV", "methods_and_checks": ["A threshold is the least energy that an electron has to bring for the parts at rest, with no barrier or resonance calculated, and a negative one means that the step gives out energy. Single points in PySCF, in a triple-zeta basis with diffuse functions (quadruple zeta for CCSD(T)), on ωB97X-D3(BJ) structures, with a shared spin–orbit shift and, unless the value is vertical, zero-point energy. A member may never have been made. Each ion has the lowest form that any start reached. Other isomers weren't searched for, and may lie lower. Thresholds of attachment aren't checked against measurements."], "members": [{"member": "e⁻ + MoCp(CO)(NO) → MoCp(CO) + NO⁻ (X = Cp)", "note": "The sextet of MoCp(CO) lies too close to its doublet to be sure of its spin. In the reference determinant of B2GP-PLYP-D3(BJ), MoCp(CO) is a mixture of spins (⟨S²⟩ is 0.91, against 0.75 for a pure doublet), which makes B2GP-PLYP-D3(BJ) less sure.", "ωB97M-V": 2.88, "PBE0-D3(BJ)": 3.13, "r²SCAN-D4": 3.43, "B2GP-PLYP-D3(BJ)": 3.84}, {"member": "e⁻ + Mo(MeCp)(CO)(NO) → Mo(MeCp)(CO) + NO⁻ (X = MeCp, methylcyclopentadienyl)", "note": "The sextet of Mo(MeCp)(CO) lies too close to its doublet to be sure of its spin. In the reference determinant of B2GP-PLYP-D3(BJ), Mo(MeCp)(CO) is a mixture of spins (⟨S²⟩ is 0.92, against 0.75 for a pure doublet), which makes B2GP-PLYP-D3(BJ) less sure.", "ωB97M-V": 2.91, "PBE0-D3(BJ)": 3.15, "r²SCAN-D4": 3.45, "B2GP-PLYP-D3(BJ)": 3.87}, {"member": "e⁻ + Mo(EtCp)(CO)(NO) → Mo(EtCp)(CO) + NO⁻ (X = EtCp, ethylcyclopentadienyl)", "note": "In the reference determinant of B2GP-PLYP-D3(BJ), Mo(EtCp)(CO) is a mixture of spins (⟨S²⟩ is 0.92, against 0.75 for a pure doublet), which makes B2GP-PLYP-D3(BJ) less sure.", "ωB97M-V": 2.9, "PBE0-D3(BJ)": 3.14, "r²SCAN-D4": 3.44, "B2GP-PLYP-D3(BJ)": 3.86}], "agreement": {"margin": 0.05, "all methods": {"on_each_member's_sign": {"agree": 3, "disagree": 0}, "on_each_pair's_order": {"agree": 0, "disagree": 0, "too_close_to_tell": 3}}, "PBE0-D3(BJ) against ωB97M-V": {"on_each_member's_sign": {"agree": 3, "disagree": 0}, "on_each_pair's_order": {"agree": 0, "disagree": 0, "too_close_to_tell": 3}, "mean_difference": 0.243, "mean_absolute_difference_as_percent_of_the_mean_size": 8.4, "mean_absolute_difference_in_changes_between_members_as_percent_of_their_mean_size": null}, "r²SCAN-D4 against ωB97M-V": {"on_each_member's_sign": {"agree": 3, "disagree": 0}, "on_each_pair's_order": {"agree": 0, "disagree": 0, "too_close_to_tell": 3}, "mean_difference": 0.543, "mean_absolute_difference_as_percent_of_the_mean_size": 18.8, "mean_absolute_difference_in_changes_between_members_as_percent_of_their_mean_size": null}, "B2GP-PLYP-D3(BJ) against ωB97M-V": {"on_each_member's_sign": {"agree": 3, "disagree": 0}, "on_each_pair's_order": {"agree": 0, "disagree": 0, "too_close_to_tell": 3}, "mean_difference": 0.96, "mean_absolute_difference_as_percent_of_the_mean_size": 33.1, "mean_absolute_difference_in_changes_between_members_as_percent_of_their_mean_size": null}}}, {"quantity": "the threshold at 0 K of dissociative ionisation, in eV", "methods_and_checks": ["A threshold is the least energy that an electron has to bring for the parts at rest, with no barrier or resonance calculated, and a negative one means that the step gives out energy. Single points in PySCF, in a triple-zeta basis with diffuse functions (quadruple zeta for CCSD(T)), on ωB97X-D3(BJ) structures, with a shared spin–orbit shift and, unless the value is vertical, zero-point energy. A member may never have been made. Each ion has the lowest form that any start reached. Other isomers weren't searched for, and may lie lower. The check that follows covers only the members that are marked as within it. On 16 measured thresholds of dissociative ionisation (of halomethanes, three hydrides and three carbonyls), ωB97M-V is off by a mean of 0.25 eV (2.1%), which passes the limit of 3% that was set beforehand, as do its trends."], "members": [{"member": "e⁻ + MoCp(CO)(NO) → MoCp(CO)⁺ + NO + 2 e⁻ (X = Cp)", "note": "ωB97M-V lies 0.39 eV outside the other functionals' range for this value, so the main value is unsure. In smaller compounds of transition metals where it did so, CCSD(T) usually lay towards the others.", "ωB97M-V": 9.34, "PBE0-D3(BJ)": 9.74, "r²SCAN-D4": 10.18, "B2GP-PLYP-D3(BJ)": 10.38}, {"member": "e⁻ + Mo(MeCp)(CO)(NO) → Mo(MeCp)(CO)⁺ + NO + 2 e⁻ (X = MeCp, methylcyclopentadienyl)", "note": "ωB97M-V lies 0.36 eV outside the other functionals' range for this value, so the main value is unsure. In smaller compounds of transition metals where it did so, CCSD(T) usually lay towards the others.", "ωB97M-V": 9.23, "PBE0-D3(BJ)": 9.59, "r²SCAN-D4": 10.03, "B2GP-PLYP-D3(BJ)": 10.26}, {"member": "e⁻ + Mo(EtCp)(CO)(NO) → Mo(EtCp)(CO)⁺ + NO + 2 e⁻ (X = EtCp, ethylcyclopentadienyl)", "note": "ωB97M-V lies 0.38 eV outside the other functionals' range for this value, so the main value is unsure. In smaller compounds of transition metals where it did so, CCSD(T) usually lay towards the others. ", "ωB97M-V": 9.18, "PBE0-D3(BJ)": 9.56, "r²SCAN-D4": 9.99, "B2GP-PLYP-D3(BJ)": 10.22}], "agreement": {"margin": 0.05, "all methods": {"on_each_member's_sign": {"agree": 3, "disagree": 0}, "on_each_pair's_order": {"agree": 2, "disagree": 0, "too_close_to_tell": 1}}, "PBE0-D3(BJ) against ωB97M-V": {"on_each_member's_sign": {"agree": 3, "disagree": 0}, "on_each_pair's_order": {"agree": 2, "disagree": 0, "too_close_to_tell": 1}, "mean_difference": 0.38, "mean_absolute_difference_as_percent_of_the_mean_size": 4.1, "mean_absolute_difference_in_changes_between_members_as_percent_of_their_mean_size": 25.0}, "r²SCAN-D4 against ωB97M-V": {"on_each_member's_sign": {"agree": 3, "disagree": 0}, "on_each_pair's_order": {"agree": 2, "disagree": 0, "too_close_to_tell": 1}, "mean_difference": 0.817, "mean_absolute_difference_as_percent_of_the_mean_size": 8.8, "mean_absolute_difference_in_changes_between_members_as_percent_of_their_mean_size": 25.0}, "B2GP-PLYP-D3(BJ) against ωB97M-V": {"on_each_member's_sign": {"agree": 3, "disagree": 0}, "on_each_pair's_order": {"agree": 2, "disagree": 0, "too_close_to_tell": 1}, "mean_difference": 1.04, "mean_absolute_difference_as_percent_of_the_mean_size": 11.2, "mean_absolute_difference_in_changes_between_members_as_percent_of_their_mean_size": 6.3}}}, {"quantity": "the threshold at 0 K of dissociative attachment, with the electron on what remains, in eV", "methods_and_checks": ["A threshold is the least energy that an electron has to bring for the parts at rest, with no barrier or resonance calculated, and a negative one means that the step gives out energy. Single points in PySCF, in a triple-zeta basis with diffuse functions (quadruple zeta for CCSD(T)), on ωB97X-D3(BJ) structures, with a shared spin–orbit shift and, unless the value is vertical, zero-point energy. A member may never have been made. Each ion has the lowest form that any start reached. Other isomers weren't searched for, and may lie lower. Thresholds of attachment aren't checked against measurements."], "members": [{"member": "e⁻ + MoCp(CO)(NO) → MoCp(CO)⁻ + NO (X = Cp)", "note": "The methods disagree on the spin of MoCp(CO)⁻: the singlet is lower in B2GP-PLYP-D3(BJ), by up to 0.10 eV. The relaxed MoCp(CO)⁻ is taken as the quintet in every method. ωB97M-V lies 0.33 eV outside the other functionals' range for this value, so the main value is unsure. In smaller compounds of transition metals where it did so, CCSD(T) usually lay towards the others. Its own record has more doubts.", "ωB97M-V": 2.22, "PBE0-D3(BJ)": 2.55, "r²SCAN-D4": 2.82, "B2GP-PLYP-D3(BJ)": 3.26}, {"member": "e⁻ + Mo(MeCp)(CO)(NO) → Mo(MeCp)(CO)⁻ + NO (X = MeCp, methylcyclopentadienyl)", "note": "The methods disagree on the spin of Mo(MeCp)(CO)⁻: the quintet is lower in ωB97M-V, by up to 0.09 eV. The relaxed Mo(MeCp)(CO)⁻ is taken as the triplet in every method. The methods disagree on the spin of Mo(MeCp)(CO)⁻: the singlet is lower in B2GP-PLYP-D3(BJ), by up to 0.07 eV. The relaxed Mo(MeCp)(CO)⁻ is taken as the triplet in every method. Its own record has more doubts.", "ωB97M-V": 2.38, "PBE0-D3(BJ)": 2.6, "r²SCAN-D4": 2.87, "B2GP-PLYP-D3(BJ)": 3.28}, {"member": "e⁻ + Mo(EtCp)(CO)(NO) → Mo(EtCp)(CO)⁻ + NO (X = EtCp, ethylcyclopentadienyl)", "note": "The methods disagree on the spin of Mo(EtCp)(CO)⁻: the quintet is lower in ωB97M-V, by up to 0.08 eV. The relaxed Mo(EtCp)(CO)⁻ is taken as the triplet in every method. The methods disagree on the spin of Mo(EtCp)(CO)⁻: the singlet is lower in B2GP-PLYP-D3(BJ), by up to 0.06 eV. The relaxed Mo(EtCp)(CO)⁻ is taken as the triplet in every method. Its own record has more doubts.", "ωB97M-V": 2.35, "PBE0-D3(BJ)": 2.58, "r²SCAN-D4": 2.84, "B2GP-PLYP-D3(BJ)": 3.27}], "agreement": {"margin": 0.05, "all methods": {"on_each_member's_sign": {"agree": 3, "disagree": 0}, "on_each_pair's_order": {"agree": 0, "disagree": 0, "too_close_to_tell": 3}}, "PBE0-D3(BJ) against ωB97M-V": {"on_each_member's_sign": {"agree": 3, "disagree": 0}, "on_each_pair's_order": {"agree": 0, "disagree": 0, "too_close_to_tell": 3}, "mean_difference": 0.26, "mean_absolute_difference_as_percent_of_the_mean_size": 11.2, "mean_absolute_difference_in_changes_between_members_as_percent_of_their_mean_size": 68.7}, "r²SCAN-D4 against ωB97M-V": {"on_each_member's_sign": {"agree": 3, "disagree": 0}, "on_each_pair's_order": {"agree": 0, "disagree": 0, "too_close_to_tell": 3}, "mean_difference": 0.527, "mean_absolute_difference_as_percent_of_the_mean_size": 22.7, "mean_absolute_difference_in_changes_between_members_as_percent_of_their_mean_size": 68.8}, "B2GP-PLYP-D3(BJ) against ωB97M-V": {"on_each_member's_sign": {"agree": 3, "disagree": 0}, "on_each_pair's_order": {"agree": 0, "disagree": 0, "too_close_to_tell": 3}, "mean_difference": 0.953, "mean_absolute_difference_as_percent_of_the_mean_size": 41.2, "mean_absolute_difference_in_changes_between_members_as_percent_of_their_mean_size": 87.5}}}]}